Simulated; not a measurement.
{"formula": "CdS", "space_group": "F-43m", "property": "a dopant's or impurity's charge states, levels and formation energy", "of": {"defect": "Al on Cd's site"}, "series": ["Guests on Cd's site in CdS (F-43m)", "Al on Cd's site in different crystals"], "results": {"r²SCAN": {"method": {"name": "r²SCAN supercell at one k-point, searched from several starting structures in PBEsol, corrected for its size, and set against HSE06's band edges, with the energies of the states that are stable or nearly so from a larger supercell of 128 atoms", "program": "VASP 6.6.1 for the supercells and the alignment of the band edges, and our DFT code for the host's permittivities, gap in HSE06 and competing phases, with our own scripts for the search, the relaxations and the size correction", "known_error": "As it's run here, 16 levels of single donors were 0.12 eV from measured ones on average, or 39% of their mean depth. It gave no value for 4 more, which may be the harder ones. The tests of the method as it's run here weren't blind: the calculation, and our rules for which values count, were refined after results on those cases had been seen, though nothing was fitted to them. With earlier builds and no larger supercell, a blind test missed our pass mark on 20 donors, whose depths were 0.15 eV from measured ones on average (75% of the mean depth). Formation energies were checked only for 8 interstitial 3d metals in Si, and were 0.43 eV (16%) from measured ones on average, and mostly too low.", "formation_energies": "They are VASP's, all raised by 0.05 eV, which is our DFT code's difference from it on single points at a charge of +1, each with its own elements. That is because VASP's PAW files here are lighter."}, "values": {"host_band_gap_in_HSE06_eV": 2.11, "stable_charges": [1, 0], "further_charges_may_be_stable": true, "transition_levels": [{"charges": "+1/0", "rests_on": "a hydrogen-like model with r²SCAN's band mass", "above_valence_band_eV": 2.08, "below_conduction_band_eV": 0.03, "kind": "shallow donor"}], "formation_energy_with_fermi_level_at_valence_band_top_eV": {"+1": -1.78, "0": 0.3}, "formation_energy_with_fermi_level_in_mid_gap_eV": -0.72, "growth_for_these_energies": {"favours_the_defect": "most", "chemical_potentials_from_elements_at_0_K_eV": {"Al": -0.84, "Cd": 0.0}, "in_equilibrium_with": ["elemental Cd", "solid CdAl₂S₄ from the Materials Project"]}}, "bader_charges": {"method": "Bader's partition of r²SCAN's density in our DFT code, on VASP's structures and spins, in units of e. They are usually much smaller than formal charges.", "by_the_cell's_charge": {"+1": {"guest": 2.36, "atom_that_it_replaces": 0.94, "nearest_neighbours": [{"element": "S", "count": 4, "mean_charge": -1.19, "in_the_perfect_crystal": -0.94}]}}}, "second_code": {"method": "Our DFT code repeated the stable states in r²SCAN as single points on VASP's structures and spins, with its own PAW files and its own energies of the elements. It then searched each for a lower electronic state, with the spin free and the atoms held. The structures, the band edges, any change in a larger supercell and any hydrogen-like estimate are taken from the first calculation, so those aren't checked.", "formation_energy_from_the_elements_in_mid_gap": {"VASP_eV": -1.61, "dft_eV": -1.56, "difference_as_percent": 2.9}, "search_by_charge": {"+1": "It found no state more than 0.05 eV lower."}}}, "HSE06": {"method": {"name": "HSE06 supercell at one k-point, with the atoms relaxed from where r²SCAN left them after a search in PBEsol, and corrected for its size, with r²SCAN's changes of energy in a larger supercell of 128 atoms", "program": "Our DFT code, after the semilocal runs in VASP 6.6.1, with our own scripts for the search, the relaxations and the size correction", "known_error": "As it's run here, 19 levels of single donors were 0.10 eV from measured ones on average, or 32% of their mean depth. It gave no value for 1 more, which may be the harder ones. The tests of the method as it's run here weren't blind: the calculation, and our rules for which values count, were refined after results on those cases had been seen, though nothing was fitted to them. With an earlier build of VASP, no larger supercell and the atoms held, a blind test missed our pass mark on 20 donors, whose depths were 0.13 eV from measured ones on average (59% of the mean depth)."}, "values": {"host_band_gap_eV": 2.11, "stable_charges": [1, 0], "further_charges_may_be_stable": true, "transition_levels": [{"charges": "+1/0", "rests_on": "a hydrogen-like model with r²SCAN's band mass", "above_valence_band_eV": 2.08, "below_conduction_band_eV": 0.03, "kind": "shallow donor"}]}}, "DD-RSH-CAM": {"method": {"name": "DD-RSH-CAM supercell at one k-point, with the atoms relaxed from where r²SCAN left them after a search in PBEsol, and corrected for its size, with r²SCAN's changes of energy in a larger supercell of 128 atoms", "program": "Our DFT code, after the semilocal runs in VASP 6.6.1, with our own scripts for the search, the relaxations and the size correction", "known_error": "As it's run here, 20 levels of single donors were 0.15 eV from measured ones on average, or 50% of their mean depth, and mostly too deep. The tests of the method as it's run here weren't blind: the calculation, and our rules for which values count, were refined after results on those cases had been seen, though nothing was fitted to them. With an earlier build of VASP, no larger supercell and the atoms held, a blind test missed our pass mark on 17 donors, whose depths were 0.19 eV from measured ones on average (79% of the mean depth)."}, "values": {"host_band_gap_eV": 2.68, "stable_charges": [1, 0], "further_charges_may_be_stable": true, "transition_levels": [{"charges": "+1/0", "rests_on": "a hydrogen-like model with r²SCAN's band mass", "above_valence_band_eV": 2.65, "below_conduction_band_eV": 0.03, "kind": "shallow donor"}]}}}, "agreement": "The functionals r²SCAN, HSE06 and DD-RSH-CAM agree that this defect can turn positive (a donor level), and that it is stable at a charge of +1 and 0. A level counts here however deep it is, and needn't dope the crystal. Further charges may be stable in each. The one level that can be compared is (+1/0): r²SCAN, HSE06 and DD-RSH-CAM make it shallow by the same hydrogen-like model, and differ by under 1% of the gap. These results aren't independent: the hybrids start from r²SCAN's structures and spins, or from each other's, and try no other charge, and r²SCAN takes HSE06's band edges.", "formation_energy_from_the_elements_in_mid_gap": {"about": "The guest comes from its element at 0 K, and any atom that it replaces returns to its own, so no compound limits their chemical potentials. The Fermi level is in the middle of HSE06's gap, and each method has its own lowest charge there. The elements have r²SCAN's structures and magnetic orders in each method, but for weak moments and moves worth under 0.05 eV, and any change that r²SCAN found in a larger supercell is added in each. Unless it's noted otherwise, the r²SCAN and rev-vdW-DF2 values are VASP's, shifted by our DFT code's difference from it on single points in r²SCAN. The HSE06 value comes from the same code and supercells as its levels, with no dispersion forces. The rev-vdW-DF2 value comes from single points in VASP on r²SCAN's structures and spins, at each charge within 0.5 eV of the lowest in r²SCAN. HSE06's and rev-vdW-DF2's formation energies haven't been checked against measurements.", "r²SCAN": {"program": "VASP, shifted towards our DFT code", "charge": 1, "energy_eV": -1.56}, "HSE06": {"program": "our DFT code", "charge": 1, "energy_eV": -1.58, "by_charge_with_fermi_level_at_valence_band_top_eV": {"+1": -2.63}}, "rev-vdW-DF2": {"program": "VASP, shifted towards our DFT code", "charge": 1, "energy_eV": -1.62}, "agreement": {"on_the_sign": "they agree", "spread_eV": 0.06, "spread_as_percent_of_the_mean_size": 4}}, "explaining_quantities": {"about": "These are for the first supercell, and the charges that came out stable, except those whose energy is only an estimate. Each functional relaxes from the last one's structure, and stops once it's predicted to gain under 8 meV more (16 in r²SCAN, after its first step), so distances may be a few hundredths of an Å off its own minimum, or still the last one's. One k-point can split bonds that should be equal, by as much as 6% for a soft centre in a narrow gap, and so a splitting of that size doesn't show a real distortion. A guest's move off its site may be false too. Orbitals are Kohn–Sham ones at the supercell's one k-point, which misses the band edges, and count from that functional's own valence-band top with no correction for the cell's charge, so they aren't transition levels. The nearest atoms needn't all be bonded.", "host_band_edges_on_r²SCAN's_structure_with_the_mean_potentials_aligned": {"r²SCAN": {"valence_band_top_eV": 0.0, "conduction_band_bottom_eV": 1.53}, "HSE06": {"valence_band_top_eV": -0.39, "conduction_band_bottom_eV": 1.72}}, "host_static_permittivity_in_r²SCAN_principal_values": [9.1, 9.1, 9.1], "r²SCAN": {"moments_and_shares": "within VASP's atomic spheres", "nearest_atoms_of_the_replaced_atom_Å": {"S": [2.54, 2.54, 2.55, 2.55]}, "by_charge": {"+1": {"nearest_atoms_Å": {"S": [2.29, 2.29, 2.3, 2.3]}, "guest_off_its_site_Å": 0.01, "largest_move_of_a_host_atom_Å": 0.25, "the_cell's_moment_μB": 0, "highest_filled_orbital": {"eV": -0.13, "percent_on_the_guest": 0}, "lowest_empty_orbital": {"eV": 2.32, "percent_on_the_guest": 1}}}}, "HSE06": {"moments_and_shares": "Hirshfeld's and Voronoi's, in our DFT code", "nearest_atoms_of_the_replaced_atom_Å": {"S": [2.54, 2.54, 2.55, 2.55]}, "by_charge": {"+1": {"nearest_atoms_Å": {"S": [2.31, 2.31, 2.31, 2.31]}, "guest_off_its_site_Å": 0.01, "largest_move_of_a_host_atom_Å": 0.24, "the_cell's_moment_μB": 0, "highest_filled_orbital": {"eV": -0.17, "percent_on_the_guest": 0}, "lowest_empty_orbital": {"eV": 2.94, "percent_on_the_guest": 2}}}}, "DD-RSH-CAM": {"moments_and_shares": "Hirshfeld's and Voronoi's, in our DFT code", "nearest_atoms_of_the_replaced_atom_Å": {"S": [2.54, 2.54, 2.55, 2.55]}, "by_charge": {"+1": {"no_atom_moved_in_this_functional": true, "nearest_atoms_Å": {"S": [2.29, 2.29, 2.3, 2.3]}, "guest_off_its_site_Å": 0.01, "largest_move_of_a_host_atom_Å": 0.25, "the_cell's_moment_μB": 0, "highest_filled_orbital": {"eV": -0.17, "percent_on_the_guest": 0}, "lowest_empty_orbital": {"eV": 3.54, "percent_on_the_guest": 2}}}}}, "structure": {"host": {"relaxed_in": "r²SCAN", "relaxed_by": "our DFT code", "cell": {"a": 5.878}, "sites": [["Cd", "4a", 0, 0, 0], ["S", "4c", 0.25, 0.25, 0.25]], "starting_structure": "a measured one from the Crystallography Open Database"}, "defect_in_r²SCAN": {"supercell_vectors_Å": [[-8.816, 0.0, 8.816], [0.0, 8.816, 8.816], [-8.816, 8.816, 0.0]], "the_16_nearest_atoms_from_the_guest_by_charge_Å": {"+1": [["S", -1.33, 1.33, -1.32], ["S", 1.32, 1.33, 1.32], ["S", 1.33, -1.32, -1.33], ["S", -1.33, -1.32, 1.33], ["Cd", 2.92, -2.91, 0.02], ["Cd", -0.02, -2.91, -2.93], ["Cd", -2.93, -2.91, -0.02], ["Cd", 2.92, 0.01, 2.92], ["Cd", 0.02, -2.92, 2.93], ["Cd", -2.93, 0.04, 2.93], ["Cd", -2.93, 0.01, -2.93], ["Cd", 0.01, 2.94, -2.93], ["Cd", 2.93, 0.04, -2.94], ["Cd", 2.93, 2.94, -0.03], ["Cd", -0.02, 2.95, 2.93], ["Cd", -2.93, 2.95, 0.02]]}}}, "notes": {"on all the methods": ["Charges from +1 to −1 were calculated, in a supercell of 54 atoms whose images lie 12.5 Å apart. There, at one mean-value k-point, away from Γ, VASP relaxed 14 defect structures with PBEsol, and then, with r²SCAN, the best at each charge that the defect held. A relaxation stops, often at its first step in the second functional, once it is predicted to gain under 4 meV more in the first or 8 meV in the second (16 after its first step), and that gain is counted. One that runs out of steps may have up to 50 meV left. The size correction (after Kumagai and Oba) uses a static permittivity of 9.1. Of the structures in PBEsol, 4 began from random distortions, at a charge of +1. Where PBEsol left other forms near the best there, the lowest few were relaxed in r²SCAN too. That stage found no clearly lower state that is counted.", "At a charge of −1 the extra electrons spread widely from each of the search's usual starting structures that settled in PBEsol, whose conduction band lies too low. So four distorted starting structures were relaxed again at a k-point where that band lies 0.78 eV higher. None gave a settled structure with those electrons localised in the gap. A DX centre isn't ruled out.", "Only the nearest neighbours are listed, so longer bonds may be left out.", "Every value leaves out spin–orbit coupling, which in r²SCAN narrows the host's gap by 0.02 eV (1%).", "The host was relaxed with its symmetry kept. On a coarser k-mesh that both codes took, VASP's gap with the supercell's PAW files differs from our DFT code's in HSE06 by −0.006 eV (−0.3%), and in DD-RSH-CAM by +0.008 eV (+0.3%).", "DD-RSH-CAM's share of exact exchange comes from the electronic permittivity in r²SCAN, and wasn't made self-consistent. Fitted to the screening in the random-phase approximation on r²SCAN's bands, its inverse range is 1.23 Å⁻¹.", "The search can still miss a lower structure. In 91 settled defects of a random sample, twelve further random starting structures at each charge that they held lowered the least energy at some Fermi level by over 0.1 eV in 11, in r²SCAN's first supercell. The median of those falls was 0.4 eV (17% of the gap), and the largest 1.9 eV. Counting unstable charges too, 27 of 424 states fell by over 0.1 eV. This record's values include no such further random structures.", "To scale any error here, 0.1 eV is 4.7% of this crystal's gap in HSE06. The tests and other runs of ours that the methods' notes cite mostly used earlier builds of the programs."], "on r²SCAN": ["Aligned by the mean electrostatic potential, HSE06's valence-band top lies 0.39 eV below r²SCAN's, and its conduction-band bottom 0.19 eV above r²SCAN's, whose gap is 1.53 eV with the supercell's settings. Unless it is said below, a deep level stays put while those edges move, so its depth changes by that edge's shift.", "With r²SCAN, VASP also relaxed the states that are stable or nearly so in a larger supercell, of 128 atoms whose images lie 16.6 Å apart, and corrected them likewise. That changed their energies by −0.06 eV at +1. The results include those changes, while the structures are the first cell's. Any other charge takes the change of the nearest one that was repeated. Counting from the valence-band top, the first cell alone gave (+1/0) shallow, about 0.027 eV from the conduction-band bottom by a hydrogen-like model.", "The level (+1/0) is shallow: no deeper state of its electron was found by a search that began in PBEsol, and a hydrogen-like model with a calculated band mass of 0.17 free-electron masses binds it by roughly 0.027 eV.", "At a charge of +1, it has 4 S at 2.30 Å, where Cd had 4 S at 2.55 Å.", "With the Fermi level less than 1.78 eV above the valence-band top its energy is below zero, so it would form until it had pushed the Fermi level back.", "The chemical potentials rest on energies at 0 K in r²SCAN, by our DFT code, of the elements, the host and any competing phases, each relaxed within its symmetry and searched for lower magnetic states in small cells. Those phases were picked from lists of known and predicted crystals by earlier calculations and learned potentials' estimates, so one may have been missed. Unmeasured cells that seem to be only the host with a little of the guest weren't counted."], "on HSE06": ["Our DFT code then relaxed the perfect cell and two of the defect's structures in HSE06, on the same lattice. The perfect cell's atoms hardly moved. The valence-band top is the perfect cell's highest level, moved by HSE06's step from its k-point to the true top, and the gap of 2.1 eV is HSE06's by our DFT code.", "At each structure's end our DFT code searched for a lower electronic state, with the net spin free. The atoms were held in that search, so it can miss a state that is lower only once they have moved. For the states that count it found none more than 0.03 eV lower.", "With r²SCAN, VASP also relaxed the states that are stable or nearly so in a larger supercell, of 128 atoms whose images lie 16.6 Å apart, and corrected them likewise. That changed their energies by −0.06 eV at +1. HSE06 wasn't run in that cell, and its energies at those charges are given the same changes. Any other charge takes the change of the nearest one that was repeated.", "As the Fermi level rises through the gap, the defect's charge goes from +1 to 0. (+1/0) is shallow: no deeper state of its electron was found, and a hydrogen-like model with a calculated band mass of 0.17 free-electron masses binds it by roughly 0.027 eV. No negative state was found to be stable in the gap.", "Counting from the valence-band top, the study from r²SCAN's energies, in the same gap, has (+1/0) shallow, about 0.027 eV from the conduction-band bottom by a hydrogen-like model.", "At a charge of +1, it has 4 S at 2.31 Å, where Cd had 4 S at 2.55 Å.", "In HSE06 some of the charge is in a band at a charge of 0, so that state is left out.", "The defect's own relaxation in HSE06 gained 0.00 eV at +1.", "These further numbers aren't settled. A state at a charge of 0 isn't counted, since some of the charge is in a band. If it is counted, then by HSE06's own states, at +1 and 0, (+1/0) lies 0.58 eV inside the conduction band. The energy of so spread an electron depends on the cell. At its one k-point, the perfect crystal's lowest empty level lies 0.92 eV above the conduction-band bottom, and the electron gains up to 0.10 eV by exchange with itself.", "A shallow level's depth isn't the hybrid's own, since the model takes the mass and permittivity that the study in r²SCAN used."], "on DD-RSH-CAM": ["Our DFT code then relaxed the perfect cell and two of the defect's structures in DD-RSH-CAM, on the same lattice. The perfect cell's atoms hardly moved. The valence-band top is the perfect cell's highest level, moved by DD-RSH-CAM's step from its k-point to the true top, and the gap of 2.7 eV is DD-RSH-CAM's by our DFT code. DD-RSH-CAM's share of exact exchange falls from 100% at short range to 18% at long range, which is the inverse of the crystal's electronic permittivity, and is half way between at 0.4 Å.", "At each structure's end our DFT code searched for a lower electronic state, with the net spin free. The atoms were held in that search, so it can miss a state that is lower only once they have moved. For the states that count it found none more than 0.03 eV lower.", "With r²SCAN, VASP also relaxed the states that are stable or nearly so in a larger supercell, of 128 atoms whose images lie 16.6 Å apart, and corrected them likewise. That changed their energies by −0.06 eV at +1. DD-RSH-CAM wasn't run in that cell, and its energies at those charges are given the same changes. Any other charge takes the change of the nearest one that was repeated.", "As the Fermi level rises through the gap, the defect's charge goes from +1 to 0. (+1/0) is shallow: no deeper state of its electron was found, and a hydrogen-like model with a calculated band mass of 0.17 free-electron masses binds it by roughly 0.027 eV. No negative state was found to be stable in the gap.", "Counting from the valence-band top, the study from r²SCAN's energies, in HSE06's gap of 2.1 eV, has (+1/0) shallow, about 0.027 eV from the conduction-band bottom by a hydrogen-like model.", "At a charge of +1, it has 4 S at 2.30 Å, where Cd had 4 S at 2.55 Å.", "In DD-RSH-CAM some of the charge is in a band at a charge of 0, so that state is left out.", "The defect's own relaxation in DD-RSH-CAM gained 0.00 eV at +1.", "These further numbers aren't settled. A state at a charge of 0 isn't counted, since some of the charge is in a band. If it is counted, then by DD-RSH-CAM's own states, at +1 and 0, (+1/0) lies 0.42 eV inside the conduction band. The energy of so spread an electron depends on the cell. At its one k-point, the perfect crystal's lowest empty level lies 0.96 eV above the conduction-band bottom, and the electron gains up to 0.29 eV by exchange with itself.", "A shallow level's depth isn't the hybrid's own, since the model takes the mass and permittivity that the study in r²SCAN used."]}, "run_times": ["HSE06 single point, with a search for lower states, in our DFT code (54 atoms): 286 s on 8 vCPUs (Intel Xeon).", "HSE06 relaxation, with a search for lower states, in our DFT code, 3 runs (54 atoms): 79 to 282 s each on 8 vCPUs (AMD EPYC, Intel Xeon).", "HSE06 band edges of the host in our DFT code (2 atoms): 5 s on 16 vCPUs (AMD EPYC).", "DD-RSH-CAM single point, with a search for lower states, in our DFT code (54 atoms): 252 s on 8 vCPUs (AMD EPYC).", "DD-RSH-CAM relaxation, with a search for lower states, in our DFT code, 3 runs (54 atoms): 169 to 378 s each on 8 vCPUs (AMD EPYC, Intel Xeon).", "DD-RSH-CAM band edges of the host in our DFT code (2 atoms): 7 s on 16 vCPUs (AMD EPYC).", "HSE06 single point of a reference in our DFT code, 2 runs (1 to 2 atoms): 11 to 17 s each on 8 vCPUs (AMD EPYC).", "r²SCAN single point, with a search for lower states, in our DFT code, 2 runs (54 atoms): 43 to 47 s each on 8 vCPUs (AMD EPYC).", "r²SCAN single point of a reference in our DFT code, 2 runs (1 to 2 atoms): 2 to 5 s each on 8 vCPUs (AMD EPYC)."]}